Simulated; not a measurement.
{"formula": "La3Pd3Te4", "space_group": "I-43d", "property": "relaxed structure and formation energy", "method": {"name": "r²SCAN+rVV10", "program": "dft"}, "notes": ["A learned potential took the relaxation's first steps, and DFT finished it. No distortion of lower symmetry was looked for, except any that an order of spins or orbitals brings, so the crystal may be unstable against one.", "The values with spin–orbit coupling rest on a further run, with no atom moved. All the others leave it out.", "The hull is built from a list of measured and predicted phases of these elements, in the same method. Most of those were relaxed by a learned potential and then loosely by DFT, which in a few left the potential's cell as it was.", "In our tests the cohesive energies of 22 transition metals missed by 0.4 eV per atom on average, and a compound carries its elements' errors in proportion.", "The states at the Fermi level are averaged over about 0.1 eV.", "Our list of phases has no other structure of this formula, so none was compared."], "structure": {"cell": {"a": 10.037}, "sites": [["La", "12a", 0.375, 0, 0.25], ["Pd", "12b", 0.875, 0, 0.25], ["Te", "16c", 0.0817, 0.0817, 0.0817]], "relaxed_in": "r²SCAN+rVV10", "before_relaxation": {"source": "a calculated one from the Alexandria database", "space_group": "I-43d", "cell": {"a": 10.102}, "sites": [["La", "12a", 0.375, 0, 0.25], ["Pd", "12b", 0.875, 0, 0.25], ["Te", "16c", 0.0823, 0.0823, 0.0823]]}}, "values": {"formation_energy_eV_per_atom": -1.395, "energy_above_hull_meV_per_atom": 5, "cohesive_energy_eV_per_atom": 5.0, "band_gap_eV": 0.0, "states_at_fermi_level_per_eV_per_atom": 0.74, "unenhanced_sommerfeld_coefficient_mJ_per_K2_per_mol_of_atoms": 1.74, "density_g_per_cm3": 8.19, "volume_Å3_per_atom": 25.28, "magnetic_order": "none", "formation_energy_with_spin_orbit_eV_per_atom": -1.386, "band_gap_with_spin_orbit_eV": 0.0, "states_at_fermi_level_with_spin_orbit_per_eV_per_atom": 0.74, "dimensions_of_bonding": 3, "is_polar": false, "nearest_neighbours_Å": {"Pd–Te": 2.8, "La–Pd": 3.07}, "neighbours": {"La": "4 Pd at 3.07 Å and 8 Te (4 at 3.46 and 4 at 3.49 Å)", "Pd": "4 Te at 2.80 Å and 4 La at 3.07 Å", "Te": "3 Pd at 2.80 Å and 6 La (3 at 3.46 and 3 at 3.49 Å)"}, "lowest_mixture_of_other_formulas": [{"formula": "La2PdTe3", "space_group": "Pnma", "share_of_atoms": 0.8, "formation_energy_eV_per_atom": -1.606, "structure_is_from": "Alexandria"}, {"formula": "LaPd5", "space_group": "P6/mmm", "share_of_atoms": 0.2, "formation_energy_eV_per_atom": -0.577, "structure_is_from": "the Materials Project"}], "energy_above_that_mixture_meV_per_atom": 5}, "notes_on_the_results": {"notes": ["Through its 8 Te, La shares faces with 8 La and 4 Pd, edges with 4 La and 2 Pd, and corners with 8 La and 8 Pd. Through its 4 Te, Pd shares faces with 4 La, edges with 2 La, and corners with 8 La and 8 Pd (Pd–Te–Pd 114°).", "The formation energy is relative to double hcp La, fcc Pd (ferromagnetic in r²SCAN+rVV10, unlike the real metal; the moments lower that metal by about 10 meV per Pd atom) and trigonal Te.", "The relaxed crystal is itself among the listed phases, one from Alexandria.", "No lower state came from starting with parallel or opposed spins."], "on_the_method": {"known_error": "On compounds with a large volume per atom in our tests, it missed measured formation enthalpies by 0.06 eV per atom and volumes by 1.7% on average. Its competing phases and elements may have used any of our builds. Put on one zero, their energies agreed within 0.13 meV per atom in nine of ten, but about one magnetic run in fifty ended in another state."}}, "run_times": {"relaxation_and_ground_state": ["The learned potential PET-MAD, first guess at the structure, which DFT may not use (20 atoms): 17 s on 4 vCPUs (AMD EPYC).", "r²SCAN+rVV10 single point, 2 runs (20 atoms): 15 s (4×4×4 k-mesh, light settings) and 28 s (3×3×3 k-mesh, spin-polarised) on 4 vCPUs (Intel Xeon).", "r²SCAN+rVV10 single point, 8 runs: from 11 s (20 atoms, 4×4×4 k-mesh, spin-polarised, light settings) to 74 s (40 atoms, 32 k-points, spin-polarised, light settings) on 16 vCPUs, summing to 4.2 min.", "r²SCAN+rVV10 relaxation (20 atoms, 5×5×5 k-mesh, 5 steps): 19 s on 16 vCPUs (AMD EPYC).", "r²SCAN+rVV10 single point with band energies (20 atoms, 5×5×5 k-mesh, bands at 29 k-points): 15 s on 16 vCPUs (AMD EPYC).", "r²SCAN+rVV10 single point with density of states (20 atoms, 32 k-points, 256-point k-mesh for the density of states): 14 s on 16 vCPUs (AMD EPYC).", "r²SCAN+rVV10+SOC single point with density of states (20 atoms, 32 k-points, 256-point k-mesh for the density of states): 67 s on 16 vCPUs (Intel Xeon).", "Together these used 1.7 vCPU-hours."]}}